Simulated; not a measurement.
{"formula": "Y3Ag4Zn4", "space_group": "Immm", "property": "orbital make-up of the electronic states", "method": {"name": "r²SCAN, with Löwdin's projections of the states", "program": "our DFT code", "known_error": "In our tests on 61 crystals, our DFT code and VASP agreed within 0.05 eV on a centre and 1 point on a share nine times in ten, but another choice of orbitals often changes a share by 10 to 60% of itself, and typically moves a centre by 0.1 eV, or by 0.3 for an early metal's d and 0.7 for a metal's p."}, "notes": ["Our DFT code projects the states on free atoms' orbitals, made orthogonal by Löwdin's method, and our own script averages over energy, so counts and shares are approximate.", "A shell's centre is the mean energy of the middle 80% of its filled states, over all its element's atoms, and its marks are the means around their 10% and 90% points. Its count includes its share of the bonds, so a formally empty shell has one too.", "In our tests against measurement (in arXiv:1505.05245 and arXiv:2007.11150), r²SCAN put the d states of Zn and Cd 1.6 to 3.2 eV too high.", "Energies are from the Fermi level, and states are counted down to −12 eV, or −17 for Y 4d and Zn 3d. A shell may have gaps between its marks, so its centre is a mean and needn't be a level. Weight in a distant band can pull a mark far out, and the centre too.", "Densities of states are of both spins, and are converged to about 5%, except beside narrow peaks and in dips. Those at the Fermi level are averaged over about 0.1 eV, so beside a steep edge they take in its tail.", "The d shell of Y is wide enough to take in part of the neighbours' states, so its weight in the filled states and at the Fermi level can be too high."], "caution": "Some of these results are doubtful; see the notes after them.", "values": {"filled_shells": {"Y 4d": {"electrons_per_atom": 2.4, "centre_eV": -1.97, "lower_mark_eV": -5.7, "upper_mark_eV": -0.2}, "Ag 4d": {"electrons_per_atom": 9.8, "centre_eV": -5.14, "lower_mark_eV": -6.1, "upper_mark_eV": -4.2}, "Zn 3d": {"electrons_per_atom": 10.0, "centre_eV": -7.37, "lower_mark_eV": -7.6, "upper_mark_eV": -6.8}}, "states_at_the_fermi_level_per_eV_per_atom": 0.61, "mean_states_per_eV_per_atom_in_ranges_from_the_fermi_level": {"−1.5 to 0 eV": 0.48, "−0.3 to 0 eV": 0.62, "0 to 0.3 eV": 0.62, "0 to 1.5 eV": 0.53}, "shares_at_the_fermi_level_percent": {"Y 4d": 55, "Ag 4d": 3, "Zn 3d": 1, "the rest": 41}, "states_at_the_fermi_level_per_eV_per_atom_of_its_element": {"Y 4d": 1.24, "Ag 4d": 0.053, "Zn 3d": 0.01}}, "structure": {"cell": {"a": 3.583, "b": 4.516, "c": 27.447}, "sites": [["Y", "2a", 0, 0, 0], ["Y", "4j", 0.5, 0, 0.3583], ["Ag", "4i", 0, 0, 0.2602], ["Ag", "4j", 0.5, 0, 0.0937], ["Zn", "4i", 0, 0, 0.4542], ["Zn", "4j", 0.5, 0, 0.1881]], "relaxed_in": "r²SCAN", "starting_structure": "a calculated one from the Alexandria database"}, "ground_state": {"method": "r²SCAN", "program": "our DFT code", "energy_above_hull_meV_per_atom": 64, "magnetic_order": "none"}, "notes_on_the_results": {"notes": ["Within 1.5 eV of the Fermi level the density of states, per eV and atom and averaged over about 0.1 eV, is highest (0.67) at +0.45 eV. Within 1.5 eV of the Fermi level it is lowest (0.33) at the lower end of that range.", "The rest of the states lies in shells that aren't named, such as most elements' outer s, or in no orbital, as between the atoms. At the Fermi level it is so large that the named shells are a poor description. Most metals' empty p shells aren't projected on, so their neighbours' counts and shares take in part of that weight."]}, "run_times": {"this_property": ["Our DFT code, r²SCAN single point with density of states (11 atoms, 10×10×10 k-mesh, 19×19×19 k-mesh for the density of states): 2.4 min on 16 vCPUs (AMD EPYC)."]}}